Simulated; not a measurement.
{"material": "amorphous SiO₂/largely crystalline HfO₂ with an oxide layer of 50% La and 50% Sr", "family": "dipole layers between amorphous silica and largely crystalline hafnia", "design": {"dopant": "La", "codopant": "Sr", "share": 50}, "added_cations_1e14_per_cm2": {"La": 3.63, "Sr": 3.63}, "method": "Learned potentials made this structure. NEP89 quenched the two films, and PET-MAD relaxed them, and then, with every mass set to 25 u, melted the middle of the stack at 5000 K, held it at 3200 K for 4.5 ps, cooled it to 1400 K in 9 ps and then to 100 K, and relaxed it. r²SCAN at 500 eV (PAW, Γ point, dipole correction) then relaxed it for up to 12 steps, towards 0.12 eV/Å. Atoms tagged 0 stayed where the potentials put them, and those tagged 2 moved as one body. The undoped stacks' and crystalline oxides' values were calculated beforehand in the DFT code, with the same PAW files. A threshold shift is the vacuum step of a blank, which is the same stack with a layer of HfO₂, less this stack's.", "check_against_measurements": "This method missed its check: for six elements, differences between mean shifts were 0.32 V off, where 0.25 was allowed and predicting no change gives 0.44. That supports a large change's direction, and not its size. The other quantities are unchecked. Measured with Sr alone, in other stacks: the most negative of five caps of unknown dose (Kirsch et al., Applied Physics Letters, 2008), whose shifts were 0.25 to 0.6 V in size (Sivasubramani et al., VLSI Symposium 2007).", "limits": "There is no silicon channel, gate metal or fixed charge, and the layer was put at the interface by hand. The potentials have no explicit long-range electrostatics. PET-MAD's energies favour large dipoles more than r²SCAN's do, so it probably exaggerates differences between layers. The slab's free faces can set its gap. The melt's height is fixed by an assumed volume for each oxide, which the added thickness mostly repeats.", "note": "This is one small glass. Its step scatters from glass to glass by 0.6 to 1.2 V, depending on the layer, so only the mean of many is a prediction. A state's shares are as the DFT code divides it among the atoms, and another division would give other shares.", "zero_of_the_shifts": "The blank only adds HfO₂ to HfO₂, which should shift nothing, yet its vacuum step lies 0.26 ± 0.05 V from that of the stack with no layer, for an unknown cause. So the zero of these shifts is unsure by about that much, and those from the blank were mostly more negative than the measured ones.", "threshold_shift_of_all_cells_V": {"mean": -0.976, "standard_error": 0.083, "cells": 127, "mean_from_the_stack_with_no_layer": -0.716}, "r2SCAN": {"vacuum_step_hafnia_less_silica_eV": -0.674, "slab_gap_eV": 3.784, "highest_filled_state_shares": {"O": 0.94, "Si": 0.0, "Hf": 0.05, "La": 0.0, "Sr": 0.0}, "lowest_empty_state_shares": {"O": 0.37, "Si": 0.01, "Hf": 0.28, "La": 0.32, "Sr": 0.02}, "threshold_shift_V": -1.222, "largest_force_left_eV_per_angstrom": 0.19, "dopants": {"La": {"effective_coordination_number": 5.01, "oxygen_bond_angstrom": 2.441, "share_of_its_oxygens_on_Si": 0.56, "share_of_its_oxygens_on_Hf": 0.44}, "Sr": {"effective_coordination_number": 5.85, "oxygen_bond_angstrom": 2.578, "share_of_its_oxygens_on_Si": 0.43, "share_of_its_oxygens_on_Hf": 0.65}}, "Si_O_Si_bridges": 42, "oxygens_on_one_Si": 12, "O_O_bonds": 0}, "structure_from_the_learned_potentials": {"cell_angstrom": [10.5, 10.5, 29.0], "elements": "O O O O Si Si O Si Si Si Si O O Si O O O O Si O O O Si O O O Si Si O Si Si Si Si O O O O Si O O O Si O Si O O O O Si O O O O O O Si Si O Si O O O O O Si O O O O Si O O Hf O O O O O O O O O O O O O O Hf O Hf O Hf O O Hf O O O O O Hf Hf O Hf O O O O O Hf O Hf Hf Hf O Hf O Hf O Hf O O O O O O Hf Hf Hf O Hf O O O Hf Hf Hf O O O O Hf Hf O La O Sr O O O Sr O O O La La O Sr Sr La O O", "tags": "111001101011111101001001001001000101011101111011100000110100111010100101112111121122211222112212121121212222222112221212121211122212112121121112111111111111111111", "positions_angstrom": [[2.952, 2.422, 12.468], [9.557, 3.671, 12.5], [3.374, 4.063, 17.552], [1.158, 9.436, 7.223], [10.282, 9.322, 8.03], [7.542, 7.432, 11.646], [5.367, 0.555, 12.841], [3.871, 9.848, 6.538], [4.555, 3.949, 16.356], [7.702, 5.45, 6.489], [3.912, 0.185, 9.44], [4.072, 8.887, 12.475], [1.516, 5.193, 11.177], [9.463, 6.71, 14.063], [6.623, 8.722, 11.991], [5.337, 2.535, 16.116], [6.388, 6.367, 6.29], [1.713, 2.869, 10.109], [8.786, 3.986, 8.882], [4.925, 8.612, 6.368], [10.279, 4.523, 9.227], [4.45, 1.598, 8.859], [5.206, 7.167, 7.051], [8.787, 7.83, 10.703], [5.641, 7.363, 8.616], [8.546, 9.056, 5.45], [4.097, 7.288, 12.509], [4.771, 2.083, 7.346], [7.656, 3.997, 5.755], [1.276, 4.382, 9.774], [1.164, 9.407, 5.612], [3.706, 4.853, 7.946], [9.131, 0.048, 5.853], [4.842, 4.959, 9.175], [3.899, 6.18, 7.01], [8.059, 3.563, 10.248], [9.299, 10.493, 7.482], [8.212, 3.074, 11.833], [9.819, 9.706, 12.198], [4.242, 6.706, 10.973], [9.624, 7.906, 7.569], [10.096, 8.737, 10.955], [5.068, 6.604, 13.566], [9.743, 0.788, 12.56], [5.081, 9.988, 10.314], [0.422, 7.996, 5.204], [2.698, 0.503, 10.476], [6.712, 6.29, 10.813], [5.395, 6.35, 9.856], [3.931, 3.467, 7.114], [6.352, 2.299, 7.214], [4.395, 0.877, 6.303], [0.125, 0.099, 5.146], [2.744, 9.601, 5.353], [9.766, 1.096, 14.146], [2.073, 1.776, 11.261], [9.46, 7.758, 5.933], [0.846, 7.77, 11.308], [7.792, 2.586, 6.56], [8.871, 6.288, 5.713], [6.906, 3.38, 12.685], [8.519, 1.433, 11.74], [8.146, 6.832, 13.041], [8.246, 1.367, 5.57], [5.352, 9.776, 11.916], [8.867, 2.793, 7.771], [0.709, 1.352, 12.027], [2.251, 5.004, 8.645], [7.91, 5.144, 8.095], [1.272, 6.472, 12.121], [3.472, 9.816, 8.126], [10.487, 9.504, 9.605], [9.259, 0.386, 19.25], [0.581, 1.381, 19.378], [1.364, 9.443, 23.851], [0.457, 3.966, 18.56], [5.665, 3.756, 19.031], [10.496, 8.939, 19.684], [1.054, 6.81, 17.022], [6.606, 5.944, 23.854], [2.862, 9.236, 20.208], [8.461, 2.364, 20.194], [1.678, 7.692, 22.034], [9.421, 9.448, 23.802], [9.418, 5.952, 23.809], [8.277, 6.666, 17.548], [7.462, 0.942, 18.232], [5.459, 0.695, 23.423], [4.208, 4.202, 21.841], [8.05, 5.948, 22.332], [5.037, 9.946, 18.764], [8.778, 7.777, 19.398], [4.208, 0.695, 21.836], [6.934, 4.197, 22.038], [1.116, 2.452, 17.27], [6.933, 0.696, 22.038], [2.636, 6.072, 20.109], [4.164, 5.955, 23.799], [8.031, 5.778, 20.164], [5.578, 5.267, 16.659], [5.462, 4.196, 23.426], [6.814, 9.626, 17.545], [6.932, 7.696, 22.041], [6.715, 5.498, 18.484], [1.682, 0.695, 22.034], [9.461, 0.696, 21.848], [9.42, 2.446, 23.803], [6.607, 9.446, 23.854], [1.679, 4.199, 22.028], [2.796, 9.444, 22.318], [4.165, 9.447, 23.791], [4.68, 7.959, 19.718], [3.551, 9.594, 17.205], [0.216, 0.694, 23.429], [9.46, 4.199, 21.849], [5.458, 7.696, 23.427], [9.788, 8.149, 14.653], [0.216, 4.195, 23.43], [3.491, 7.699, 18.108], [0.214, 7.693, 23.432], [9.018, 5.703, 15.224], [1.363, 5.941, 23.852], [1.61, 9.408, 17.835], [1.363, 2.448, 23.845], [6.565, 7.814, 18.845], [5.291, 8.806, 16.356], [2.323, 0.643, 19.608], [2.799, 5.946, 22.321], [8.049, 9.446, 22.33], [4.166, 2.447, 23.79], [9.371, 4.101, 19.744], [6.607, 2.446, 23.85], [5.132, 6.008, 19.715], [2.802, 9.698, 15.37], [8.051, 2.446, 22.329], [1.441, 7.632, 18.984], [2.798, 2.448, 22.316], [2.939, 1.1, 17.788], [3.127, 2.457, 20.179], [9.461, 7.693, 21.848], [10.301, 6.35, 19.19], [3.828, 4.395, 19.562], [9.995, 5.528, 17.128], [4.208, 7.695, 21.838], [7.857, 2.023, 16.078], [7.34, 10.476, 15.802], [5.829, 1.537, 19.86], [8.335, 4.178, 18.006], [8.84, 9.253, 17.842], [0.244, 6.039, 13.288], [3.153, 6.589, 15.712], [3.759, 4.254, 14.95], [2.616, 6.75, 12.991], [1.778, 1.845, 15.434], [3.9, 1.155, 14.519], [0.754, 3.335, 13.877], [8.013, 9.576, 20.254], [4.822, 4.2, 12.628], [6.758, 7.095, 15.267], [0.223, 9.844, 15.842], [0.236, 3.883, 16.069], [9.987, 1.265, 17.148]]}, "structure_after_r2SCAN": {"cell_angstrom": [10.5, 10.5, 29.0], "elements": "O O O O Si Si O Si Si Si Si O O Si O O O O Si O O O Si O O O Si Si O Si Si Si Si O O O O Si O O O Si O Si O O O O Si O O O O O O Si Si O Si O O O O O Si O O O O Si O O Hf O O O O O O O O O O O O O O Hf O Hf O Hf O O Hf O O O O O Hf Hf O Hf O O O O O Hf O Hf Hf Hf O Hf O Hf O Hf O O O O O O Hf Hf Hf O Hf O O O Hf Hf Hf O O O O Hf Hf O La O Sr O O O Sr O O O La La O Sr Sr La O O", "tags": "111001101011111101001001001001000101011101111011100000110100111010100101112111121122211222112212121121212222222112221212121211122212112121121112111111111111111111", "positions_angstrom": [[2.973, 2.28, 12.34], [9.744, 3.585, 12.234], [2.972, 3.694, 17.197], [1.158, 9.436, 7.223], [10.282, 9.322, 8.03], [7.516, 7.324, 11.47], [5.457, 0.549, 12.701], [3.871, 9.848, 6.538], [4.069, 3.782, 15.938], [7.702, 5.45, 6.489], [3.955, 0.156, 9.422], [4.178, 8.867, 12.504], [1.586, 5.073, 11.186], [9.306, 6.434, 13.882], [6.669, 8.625, 11.95], [4.875, 2.459, 15.399], [6.388, 6.367, 6.29], [1.66, 2.771, 10.024], [8.786, 3.986, 8.882], [4.925, 8.612, 6.368], [10.28, 4.512, 9.231], [4.45, 1.598, 8.859], [5.206, 7.167, 7.051], [8.673, 7.825, 10.468], [5.641, 7.363, 8.616], [8.546, 9.056, 5.45], [4.065, 7.249, 12.381], [4.771, 2.083, 7.346], [7.656, 3.997, 5.755], [1.282, 4.32, 9.758], [1.164, 9.407, 5.612], [3.706, 4.853, 7.946], [9.131, 0.048, 5.853], [4.828, 4.926, 9.153], [3.899, 6.18, 7.01], [8.006, 3.565, 10.225], [9.299, 10.493, 7.482], [8.342, 2.98, 11.751], [9.784, 9.541, 12.138], [4.141, 6.841, 10.803], [9.624, 7.906, 7.569], [10.019, 8.629, 10.843], [5.008, 6.394, 13.329], [9.724, 0.651, 12.414], [5.133, 9.926, 10.252], [0.422, 7.996, 5.204], [2.709, 0.395, 10.422], [6.626, 6.194, 10.728], [5.32, 6.334, 9.809], [3.931, 3.467, 7.114], [6.352, 2.299, 7.214], [4.395, 0.877, 6.303], [0.125, 0.099, 5.146], [2.744, 9.601, 5.353], [9.551, 0.938, 13.982], [2.048, 1.667, 11.163], [9.46, 7.758, 5.933], [0.683, 7.55, 11.108], [7.792, 2.586, 6.56], [8.871, 6.288, 5.713], [7.178, 3.161, 12.835], [8.611, 1.348, 11.489], [8.148, 6.537, 12.723], [8.246, 1.367, 5.57], [5.449, 9.725, 11.844], [8.867, 2.793, 7.771], [0.741, 1.161, 11.986], [2.251, 5.004, 8.645], [7.91, 5.144, 8.095], [1.235, 6.394, 12.04], [3.472, 9.816, 8.126], [10.498, 9.506, 9.595], [8.851, 0.128, 18.93], [0.162, 1.12, 19.093], [0.961, 9.107, 23.477], [0.111, 3.682, 18.27], [5.274, 3.445, 18.642], [10.098, 8.648, 19.363], [0.706, 6.61, 16.74], [6.204, 5.609, 23.48], [2.494, 8.89, 19.868], [8.048, 2.038, 19.833], [1.276, 7.357, 21.66], [9.019, 9.112, 23.427], [9.015, 5.616, 23.434], [7.955, 6.351, 17.186], [7.082, 0.696, 17.858], [5.056, 0.359, 23.048], [3.806, 3.866, 21.467], [7.648, 5.612, 21.958], [4.72, 9.613, 18.466], [8.392, 7.47, 19.021], [3.806, 0.359, 21.462], [6.532, 3.861, 21.664], [0.866, 2.2, 16.983], [6.53, 0.36, 21.664], [2.252, 5.746, 19.742], [3.762, 5.619, 23.425], [7.632, 5.448, 19.787], [5.145, 5.032, 16.302], [5.06, 3.861, 23.052], [6.481, 9.423, 17.19], [6.53, 7.361, 21.666], [6.337, 5.182, 18.086], [1.279, 0.359, 21.66], [9.058, 0.361, 21.474], [9.018, 2.11, 23.429], [6.205, 9.111, 23.48], [1.276, 3.863, 21.654], [2.394, 9.108, 21.944], [3.763, 9.112, 23.417], [4.355, 7.636, 19.376], [3.192, 9.357, 16.978], [-0.187, 0.359, 23.055], [9.057, 3.863, 21.475], [5.056, 7.36, 23.052], [9.299, 7.868, 14.555], [-0.186, 3.86, 23.056], [3.139, 7.443, 17.782], [-0.189, 7.358, 23.058], [8.816, 5.336, 14.921], [0.96, 5.606, 23.478], [1.258, 9.238, 17.654], [0.961, 2.113, 23.471], [6.196, 7.484, 18.397], [4.894, 8.748, 15.945], [1.853, 0.286, 19.301], [2.396, 5.611, 21.947], [7.646, 9.111, 21.956], [3.763, 2.112, 23.416], [8.975, 3.776, 19.378], [6.204, 2.11, 23.476], [4.759, 5.691, 19.338], [2.342, 9.286, 15.152], [7.648, 2.11, 21.954], [1.072, 7.344, 18.71], [2.395, 2.112, 21.942], [2.665, 0.817, 17.551], [2.697, 2.151, 19.822], [9.058, 7.358, 21.474], [9.931, 6.056, 18.88], [3.448, 4.068, 19.208], [9.71, 5.234, 16.841], [3.805, 7.359, 21.464], [7.694, 1.764, 15.523], [7.073, 10.188, 15.423], [5.406, 1.236, 19.49], [7.992, 3.871, 17.617], [8.473, 8.976, 17.488], [0.265, 5.998, 13.271], [2.842, 6.577, 15.411], [3.19, 4.293, 14.645], [2.538, 6.895, 12.847], [1.662, 1.604, 15.184], [3.657, 0.601, 14.229], [0.922, 3.284, 13.716], [7.594, 9.264, 19.877], [4.964, 3.811, 12.803], [6.654, 7.039, 14.999], [-0.116, 9.554, 15.618], [0.041, 3.617, 15.798], [9.69, 1.02, 16.827]]}, "run_times": ["melt and quench of 2 cells with the learned potential PET-MAD, 64 runs (162 atoms): 2,197 to 5,242 s each on 4 vCPUs (AMD EPYC, Intel Xeon).", "r²SCAN relaxation, 128 runs (162 atoms): 117 to 1,333 s each on 16 vCPUs (AMD EPYC, Intel Xeon).", "HSE06 single point, 4 runs (162 atoms): 443 to 691 s each on 16 vCPUs (AMD EPYC)."]}